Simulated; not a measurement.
{"formula": "Na2Cu2NpSe4", "space_group": "C2/m", "property": "orbital make-up of the electronic states", "method": {"name": "r²SCAN, with Löwdin's projections of the states", "program": "our DFT code", "known_error": "In our tests on 61 crystals, our DFT code and VASP agreed within 0.05 eV on a centre and 1 point on a share nine times in ten, but another choice of orbitals often changes a share by 10 to 60% of itself, and typically moves a centre by 0.1 eV, or by 0.3 for an early metal's d and 0.7 for a metal's p."}, "notes": ["Our DFT code projects the states on free atoms' orbitals, made orthogonal by Löwdin's method, and our own script averages over energy, so counts and shares are approximate.", "A shell's centre is the mean energy of the middle 80% of its filled states, over all its element's atoms, and its marks are the means around their 10% and 90% points. Its count includes its share of the bonds, so a formally empty shell has one too.", "Energies are from the valence-band top, and states are counted down to −12 eV, or −17 for Np 6d and Se 4p. A shell may have gaps between its marks, so its centre is a mean and needn't be a level. Weight in a distant band can pull a mark far out, and the centre too.", "In reality the 5f states of Np are much changed by spin–orbit coupling and by correlation, which are left out, so their figures are only a rough guide.", "The shares of the highest filled and the lowest empty state are means over any states that are degenerate with them. Those within 0.3 eV can differ, since a flatter band nearby can outweigh that state.", "The rest of the states lies in shells that aren't named, such as most elements' outer s, or in no orbital, as between the atoms. Most metals' empty p shells aren't projected on, so their neighbours' counts and shares take in part of that weight.", "The d shell of Np is wide enough to take in part of the neighbours' states, so its weight in the filled states can be too high.", "These states are calculated without spin–orbit coupling, which would split Se 4p.", "The remaining notes are on the crystal's structure and ground state.", "A partly filled 5f shell has several states in r²SCAN, and a calculation can end in one that is up to 0.1 eV per atom above the lowest, with another gap and another ranking of the magnetic orders.", "The ground state's moments on neptunium are the spins alone, without the orbital moments that spin–orbit coupling brings. The real moments on neptunium, and their order, may be quite different, or they may vanish.", "r²SCAN puts the filled 5f levels of neptunium too high and the empty ones too low, so the real gap may be much wider than r²SCAN's.", "r²SCAN can choose the wrong magnetic order, or give one to a crystal that really has none."], "caution": "The crystal's structure or ground state is in some doubt; see the notes after the results.", "values": {"filled_shells": {"Cu 3d": {"electrons_per_atom": 9.7, "centre_eV": -2.22, "lower_mark_eV": -3.7, "upper_mark_eV": -1.0}, "Np 6d": {"electrons_per_atom": 2.4, "centre_eV": null, "lower_mark_eV": null, "upper_mark_eV": -1.4}, "Np 5f": {"electrons_per_atom": 4.0, "centre_eV": -1.26, "lower_mark_eV": -2.5, "upper_mark_eV": -0.7}, "Se 4p": {"electrons_per_atom": 4.8, "centre_eV": -3.1, "lower_mark_eV": -4.8, "upper_mark_eV": -1.0}}, "shares_within_0.3_eV_of_the_valence_band_top_percent": {"Se 4p": 47, "Cu 3d": 40, "Np 5f": 7, "Np 6d": 3, "the rest": 2}, "shares_within_0.3_eV_of_the_conduction_band_bottom_percent": {"Np 5f": 77, "Se 4p": 14, "Cu 3d": 4, "Np 6d": 2, "the rest": 4}, "shares_of_the_highest_filled_state_percent": {"Se 4p": 48, "Cu 3d": 35, "Np 5f": 15, "the rest": 1}, "shares_of_the_lowest_empty_state_percent": {"Np 5f": 80, "Se 4p": 12, "Cu 3d": 3, "the rest": 5}}, "structure": {"cell": {"a": 14.564, "b": 4.007, "c": 7.553, "beta": 113.4}, "sites": [["Na", "4i", 0.1338, 0, 0.5679], ["Cu", "4i", 0.3145, 0, 0.0065], ["Np", "2a", 0, 0, 0], ["Se", "4i", 0.2101, 0, 0.203], ["Se", "4i", 0.4849, 0, 0.2541]], "relaxed_in": "r²SCAN", "starting_structure": "a calculated one from the Open Quantum Materials Database"}, "ground_state": {"method": "r²SCAN", "program": "our DFT code", "energy_above_hull_meV_per_atom": 0, "magnetic_order": "antiferromagnetic"}, "notes_on_the_results": {"notes": ["Part of Np 6d lies far down, among the s bands, which pull its lower mark down to −13.1 eV, and can pull its centre too, which comes out at −4.47 eV, so neither is given as a value.", "The remaining notes are on the crystal's structure and ground state.", "The ground state's band edges weren't searched for again with spin–orbit coupling, so its gap with that may be too wide."]}, "run_times": {"this_property": ["Our DFT code, r²SCAN single point with density of states (18 atoms, 100 k-points, 576-point k-mesh for the density of states, spin-polarised): 20 min on 16 vCPUs (Intel Xeon)."]}}